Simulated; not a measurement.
{"series": "The ions of NbF₄₋ₙClₙ, in the gas", "what_changes": "the number of F ligands that Cl replaces, n", "about": "These values are gathered from the members' own records, and the series may have further members that aren't given here. A pair of members is compared in the methods that have both. The methods disagree on it if two put it in opposite orders, each by more than any stated margin, and it's otherwise too close to tell if one is within that margin. Signs are counted likewise. A percentage is null where the mean size is within the margin. Agreement between methods doesn't show that they're right.", "quantities": [{"quantity": "the vertical ionisation energy, in eV", "methods_and_checks": ["Single points in PySCF, in a triple-zeta basis with diffuse functions (quadruple zeta for CCSD(T)), on ωB97X-D3(BJ) structures, with a shared spin–orbit shift and, unless the value is vertical, zero-point energy. A member may never have been made. The check that follows covers only the members that are marked as within it. On 24 measured vertical ionisation energies of transition metals' compounds (d⁰ and d¹⁰ halides and oxides, metallocenes and two carbonyls), ωB97M-V is off by a mean of 0.22 eV (2.3%), which passes the limit of 5% that was set beforehand, as do its trends."], "members": [{"member": "NbF4", "ωB97M-V": 9.08, "PBE0-D3(BJ)": 9.04, "r²SCAN-D4": 8.71, "B2GP-PLYP-D3(BJ)": 8.92, "CCSD(T)": 8.98}, {"member": "NbF2Cl2", "ωB97M-V": 8.57, "PBE0-D3(BJ)": 8.44, "r²SCAN-D4": 8.12, "B2GP-PLYP-D3(BJ)": 8.27, "CCSD(T)": 8.36}, {"member": "NbFCl3", "ωB97M-V": 8.35, "PBE0-D3(BJ)": 8.21, "r²SCAN-D4": 7.91, "B2GP-PLYP-D3(BJ)": 8.01, "CCSD(T)": 8.11}, {"member": "NbCl4", "ωB97M-V": 8.18, "PBE0-D3(BJ)": 8.03, "r²SCAN-D4": 7.75, "B2GP-PLYP-D3(BJ)": 7.8, "CCSD(T)": 7.93}], "agreement": {"margin": 0.05, "all methods": {"on_each_member's_sign": {"agree": 4, "disagree": 0}, "on_each_pair's_order": {"agree": 6, "disagree": 0}}, "PBE0-D3(BJ) against ωB97M-V": {"on_each_member's_sign": {"agree": 4, "disagree": 0}, "on_each_pair's_order": {"agree": 6, "disagree": 0}, "mean_difference": -0.115, "mean_absolute_difference_as_percent_of_the_mean_size": 1.3, "mean_absolute_difference_in_changes_between_members_as_percent_of_their_mean_size": 11.6}, "r²SCAN-D4 against ωB97M-V": {"on_each_member's_sign": {"agree": 4, "disagree": 0}, "on_each_pair's_order": {"agree": 6, "disagree": 0}, "mean_difference": -0.422, "mean_absolute_difference_as_percent_of_the_mean_size": 4.9, "mean_absolute_difference_in_changes_between_members_as_percent_of_their_mean_size": 8.6}, "B2GP-PLYP-D3(BJ) against ωB97M-V": {"on_each_member's_sign": {"agree": 4, "disagree": 0}, "on_each_pair's_order": {"agree": 6, "disagree": 0}, "mean_difference": -0.295, "mean_absolute_difference_as_percent_of_the_mean_size": 3.5, "mean_absolute_difference_in_changes_between_members_as_percent_of_their_mean_size": 24.0}, "CCSD(T) against ωB97M-V": {"on_each_member's_sign": {"agree": 4, "disagree": 0}, "on_each_pair's_order": {"agree": 6, "disagree": 0}, "mean_difference": -0.2, "mean_absolute_difference_as_percent_of_the_mean_size": 2.3, "mean_absolute_difference_in_changes_between_members_as_percent_of_their_mean_size": 16.4}}}, {"quantity": "the adiabatic ionisation energy, in eV", "methods_and_checks": ["Single points in PySCF, in a triple-zeta basis with diffuse functions (quadruple zeta for CCSD(T)), on ωB97X-D3(BJ) structures, with a shared spin–orbit shift and, unless the value is vertical, zero-point energy. A member may never have been made. Each ion has the lowest form that any start reached. Other isomers weren't searched for, and may lie lower. The check that follows covers only the members that are marked as within it. On 23 measured adiabatic ionisation energies of transition metals' compounds (small oxides, carbonyls, Cp compounds and three monofluorides), ωB97M-V is off by a mean of 0.22 eV (2.9%), which passes the limit of 5% that was set beforehand, as do its trends."], "members": [{"member": "NbF4", "ωB97M-V": 8.25, "PBE0-D3(BJ)": 8.19, "r²SCAN-D4": 8.0, "B2GP-PLYP-D3(BJ)": 8.16, "CCSD(T)": 8.2}, {"member": "NbF2Cl2", "ωB97M-V": 8.15, "PBE0-D3(BJ)": 8.03, "r²SCAN-D4": 7.81, "B2GP-PLYP-D3(BJ)": 7.94, "CCSD(T)": 8.02}, {"member": "NbFCl3", "ωB97M-V": 8.02, "PBE0-D3(BJ)": 7.88, "r²SCAN-D4": 7.68, "B2GP-PLYP-D3(BJ)": 7.76, "CCSD(T)": 7.85}, {"member": "NbCl4", "ωB97M-V": 7.92, "PBE0-D3(BJ)": 7.77, "r²SCAN-D4": 7.59, "B2GP-PLYP-D3(BJ)": 7.62, "CCSD(T)": 7.74}], "agreement": {"margin": 0.05, "all methods": {"on_each_member's_sign": {"agree": 4, "disagree": 0}, "on_each_pair's_order": {"agree": 6, "disagree": 0}}, "PBE0-D3(BJ) against ωB97M-V": {"on_each_member's_sign": {"agree": 4, "disagree": 0}, "on_each_pair's_order": {"agree": 6, "disagree": 0}, "mean_difference": -0.118, "mean_absolute_difference_as_percent_of_the_mean_size": 1.5, "mean_absolute_difference_in_changes_between_members_as_percent_of_their_mean_size": 25.9}, "r²SCAN-D4 against ωB97M-V": {"on_each_member's_sign": {"agree": 4, "disagree": 0}, "on_each_pair's_order": {"agree": 6, "disagree": 0}, "mean_difference": -0.315, "mean_absolute_difference_as_percent_of_the_mean_size": 3.9, "mean_absolute_difference_in_changes_between_members_as_percent_of_their_mean_size": 25.0}, "B2GP-PLYP-D3(BJ) against ωB97M-V": {"on_each_member's_sign": {"agree": 4, "disagree": 0}, "on_each_pair's_order": {"agree": 6, "disagree": 0}, "mean_difference": -0.215, "mean_absolute_difference_as_percent_of_the_mean_size": 2.7, "mean_absolute_difference_in_changes_between_members_as_percent_of_their_mean_size": 60.7}, "CCSD(T) against ωB97M-V": {"on_each_member's_sign": {"agree": 4, "disagree": 0}, "on_each_pair's_order": {"agree": 6, "disagree": 0}, "mean_difference": -0.133, "mean_absolute_difference_as_percent_of_the_mean_size": 1.6, "mean_absolute_difference_in_changes_between_members_as_percent_of_their_mean_size": 38.4}}}, {"quantity": "the adiabatic electron affinity, in eV", "methods_and_checks": ["Single points in PySCF, in a triple-zeta basis with diffuse functions (quadruple zeta for CCSD(T)), on ωB97X-D3(BJ) structures, with a shared spin–orbit shift and, unless the value is vertical, zero-point energy. A member may never have been made. Each ion has the lowest form that any start reached. Other isomers weren't searched for, and may lie lower. The check that follows covers only the members that are marked as within it. On 36 measured adiabatic electron affinities of transition metals' compounds (mostly oxides and carbonyls, with only two halides), ωB97M-V is off by a mean of 0.20 eV (9.8%), which passes the limit of 12% that was set beforehand, as do its trends."], "members": [{"member": "NbF4", "ωB97M-V": 1.66, "PBE0-D3(BJ)": 1.37, "r²SCAN-D4": 1.33, "B2GP-PLYP-D3(BJ)": 1.59, "CCSD(T)": 1.73}, {"member": "NbF2Cl2", "note": "The singlet of NbF2Cl2⁻ lies too close to its triplet to be sure of its spin.", "ωB97M-V": 2.0, "PBE0-D3(BJ)": 1.88, "r²SCAN-D4": 1.74, "B2GP-PLYP-D3(BJ)": 1.89, "CCSD(T)": 1.93}, {"member": "NbFCl3", "ωB97M-V": 2.42, "PBE0-D3(BJ)": 2.28, "r²SCAN-D4": 2.14, "B2GP-PLYP-D3(BJ)": 2.26, "CCSD(T)": 2.32}, {"member": "NbCl4", "ωB97M-V": 2.69, "PBE0-D3(BJ)": 2.55, "r²SCAN-D4": 2.42, "B2GP-PLYP-D3(BJ)": 2.5, "CCSD(T)": 2.58}], "agreement": {"margin": 0.05, "all methods": {"on_each_member's_sign": {"agree": 4, "disagree": 0}, "on_each_pair's_order": {"agree": 6, "disagree": 0}}, "PBE0-D3(BJ) against ωB97M-V": {"on_each_member's_sign": {"agree": 4, "disagree": 0}, "on_each_pair's_order": {"agree": 6, "disagree": 0}, "mean_difference": -0.173, "mean_absolute_difference_as_percent_of_the_mean_size": 7.9, "mean_absolute_difference_in_changes_between_members_as_percent_of_their_mean_size": 14.5}, "r²SCAN-D4 against ωB97M-V": {"on_each_member's_sign": {"agree": 4, "disagree": 0}, "on_each_pair's_order": {"agree": 6, "disagree": 0}, "mean_difference": -0.285, "mean_absolute_difference_as_percent_of_the_mean_size": 13.0, "mean_absolute_difference_in_changes_between_members_as_percent_of_their_mean_size": 6.3}, "B2GP-PLYP-D3(BJ) against ωB97M-V": {"on_each_member's_sign": {"agree": 4, "disagree": 0}, "on_each_pair's_order": {"agree": 6, "disagree": 0}, "mean_difference": -0.133, "mean_absolute_difference_as_percent_of_the_mean_size": 6.0, "mean_absolute_difference_in_changes_between_members_as_percent_of_their_mean_size": 11.7}, "CCSD(T) against ωB97M-V": {"on_each_member's_sign": {"agree": 4, "disagree": 0}, "on_each_pair's_order": {"agree": 6, "disagree": 0}, "mean_difference": -0.0525, "mean_absolute_difference_as_percent_of_the_mean_size": 4.0, "mean_absolute_difference_in_changes_between_members_as_percent_of_their_mean_size": 16.2}}}, {"quantity": "the peak of the total cross section for ionisation by electrons, in Å²", "methods_and_checks": ["The binary-encounter-Bethe (BEB) model, on PySCF's Hartree–Fock orbitals with its threshold moved to DFT's ionisation energy, or on G₀W₀'s levels from ωB97X-D3(BJ). Both have core potentials beyond Ne. On 1 measured peak cross section of a transition metal's compound, BEB on Hartree–Fock's levels is off by 0.30 Å² (2.0%), but that is too few to judge."], "members": [{"member": "NbF4", "BEB on Hartree–Fock's levels": 7.2, "BEB on G₀W₀'s levels": 8.84}, {"member": "NbF2Cl2", "BEB on Hartree–Fock's levels": 11.2, "BEB on G₀W₀'s levels": 13.2}, {"member": "NbFCl3", "BEB on Hartree–Fock's levels": 13.3, "BEB on G₀W₀'s levels": 15.5}, {"member": "NbCl4", "BEB on Hartree–Fock's levels": 15.5, "BEB on G₀W₀'s levels": 18.0}], "agreement": {"BEB on G₀W₀'s levels against BEB on Hartree–Fock's levels": {"on_each_member's_sign": {"agree": 4, "disagree": 0}, "on_each_pair's_order": {"agree": 6, "disagree": 0}, "mean_difference": 2.08, "mean_absolute_difference_as_percent_of_the_mean_size": 17.7, "mean_absolute_difference_in_changes_between_members_as_percent_of_their_mean_size": 10.3}}}, {"quantity": "the mean static electronic polarisability, in Å³", "methods_and_checks": ["ωB97M-V without its VV10 term, in PySCF, with all electrons in x2c-TZVPPall and diffuse functions. The polarisability is the electronic part alone, from the dipole in small static fields. The check that follows covers only the members that are marked as within it. On 16 measured polarisabilities (of hydrides, halides, three metallocenes and OsO4), ωB97M-V is off by a mean of 0.31 Å³ (3.6%), which passes the limit of 6% that was set beforehand, as do its trends."], "members": [{"member": "NbF4", "ωB97M-V": 5.65}, {"member": "NbF2Cl2", "ωB97M-V": 10.1}, {"member": "NbFCl3", "ωB97M-V": 12.5}, {"member": "NbCl4", "ωB97M-V": 14.9}]}]}